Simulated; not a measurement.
{"formula": "SrGa2Si2O8", "space_group": "C2/c", "property": "effective masses", "method": {"name": "r²SCAN without spin–orbit coupling or phonons, as the bare bands' conductivity masses, averaged over each edge's carriers at 300 K", "program": "The DFT code and BoltzTraP2 26.3.1", "known_error": "We have no test on bands as narrow as its holes', whose masses depend strongly on the functional, and whose real carriers often hop as small polarons, while in our tests the electrons' masses of 12 semiconductors were 8% off HSE06's."}, "notes": ["A carrier's mass is the harmonic mean over directions.", "The distance to the next band is the least at one k-point, among the states within 0.1 eV of the edge.", "A density-of-states mass gives the effective density of states at 300 K, and can lie under the conductivity mass where a band isn't parabolic.", "Coordinates of k are in the reciprocal axes of the conventional cell.", "The remaining notes are on the crystal's structure and ground state.", "A real form can lie above another if it is made at high pressure or temperature. DFT can also misrank two forms, as r²SCAN puts rutile above anatase, and hcp Co above bcc.", "The gap in r²SCAN is typically 20 to 30% too narrow, by our tests."], "caution": "The crystal's structure or ground state is in some doubt; see the notes after the results.", "values": {"electron_mass_mₑ": 0.47, "electron_masses_by_direction_mₑ": {"at 16° from a": 0.48, "across that direction": 0.47}, "electron_density_of_states_mass_mₑ": 0.47, "effective_density_of_conduction_states_at_300_K_per_cm3": 8e+18, "conduction_bottom_at": "Γ", "distance_to_the_next_conduction_band_eV": 1.5, "hole_mass_mₑ": 13, "hole_masses_by_direction_mₑ": {"at 11° from [10−1]": 6.2, "at 14° from [101]": 22, "along b": 39}, "hole_density_of_states_mass_mₑ": 9.5, "effective_density_of_valence_states_at_300_K_per_cm3": 7.3e+20, "valence_top_at": "zone-boundary point k = (0, 1, 0)", "distance_to_the_next_valence_band_eV": 0.0}, "structure": {"cell": {"a": 13.253, "b": 13.169, "c": 8.504, "beta": 99.93}, "sites": [["Sr", "8f", 0.1842, 0.2463, 0.1993], ["Ga", "8f", 0.0799, 0.3735, 0.5242], ["Ga", "8f", 0.1301, 0.0713, 0.8804], ["Si", "8f", 0.0792, 0.1396, 0.508], ["Si", "8f", 0.1444, 0.4215, 0.9021], ["O", "8f", 0.0439, 0.1339, 0.9973], ["O", "8f", 0.059, 0.3743, 0.9977], ["O", "8f", 0.1076, 0.2503, 0.4405], ["O", "8f", 0.1189, 0.0647, 0.3795], ["O", "8f", 0.1356, 0.4568, 0.392], ["O", "8f", 0.1414, 0.1267, 0.6884], ["O", "8f", 0.1474, 0.3712, 0.729], ["O", "8f", 0.2503, 0.3751, 0.0061]], "relaxed_in": "r²SCAN", "starting_structure": "a measured one from the Crystallography Open Database"}, "ground_state": {"method": "r²SCAN", "program": "dft", "energy_above_hull_meV_per_atom": 19, "magnetic_order": "none"}, "notes_on_the_results": {"notes": ["The remaining notes are on the crystal's structure and ground state.", "The crystal lies 19 meV per atom above another structure of this formula, one from the Materials Project in space group P2_1/c."]}, "run_times": {"this_property": ["r²SCAN single point with band energies, 6 runs (52 atoms, 18 k-points): from 17 s (bands at 1 k-point) to 2.2 min (bands at 320 k-points) on 16 vCPUs (AMD EPYC), summing to 8.4 min.", "BoltzTraP2, band interpolation and Boltzmann transport (52 atoms, 13 bands, 292 irreducible k-points): 4 s on 4 vCPUs (AMD EPYC).", "Together these used 2.2 vCPU-hours."]}}